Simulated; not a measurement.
{"formula": "Lu3B5O12", "space_group": "Pmna", "property": "point defect", "of": {"defect": "interstitial O"}, "method": {"name": "r²SCAN supercell at one k-point, searched from several starting structures in PBEsol, corrected for its size, and set against HSE06's band edges", "program": "VASP 6.6.1, with our DFT code for the band edges and the permittivity, and pydefect 0.10.1 for the correction"}, "notes": ["Charges from +2 to −2 were calculated, in a supercell of 160 atoms whose images lie 9.1 Å apart. There, at one mean-value k-point, away from Γ, VASP relaxed 16 defect structures with PBEsol, and then, with r²SCAN, the best at each charge that the defect held. A relaxation stops, often at its first step in the second functional, once it is predicted to gain under 4 meV more in the first or 8 meV in the second, and that gain is counted. One that runs out of steps may have up to 50 meV left. The size correction (after Kumagai and Oba) uses a static permittivity of 9.6 to 10.1 by axis.", "The remaining notes are on the crystal's structure and ground state.", "The measured crystal that matches it was made under high pressure, and may be only metastable at normal pressure.", "The gap in r²SCAN is typically 20 to 30% too narrow, by our tests."], "caution": "Some of these results are doubtful; see the notes after them.", "structure": {"cell": {"a": 12.728, "b": 4.573, "c": 12.424}, "sites": [["Lu", "4e", 0.1322, 0, 0], ["Lu", "8i", 0.1354, 0.0028, 0.3064], ["B", "4f", 0.3384, 0.5, 0], ["B", "4h", 0, 0.4575, 0.3736], ["B", "4h", 0, 0.4628, 0.1492], ["B", "8i", 0.2019, 0.4677, 0.8491], ["O", "4g", 0.25, 0.66, 0.25], ["O", "4h", 0, 0.2394, 0.6398], ["O", "4h", 0, 0.242, 0.0697], ["O", "4h", 0, 0.3043, 0.2613], ["O", "8i", 0.0949, 0.3396, 0.855], ["O", "8i", 0.0959, 0.335, 0.4257], ["O", "8i", 0.2041, 0.2215, 0.1517], ["O", "8i", 0.2331, 0.3087, 0.5644]], "relaxed_in": "r²SCAN", "starting_structure": "a measured one from the Crystallography Open Database"}, "values": {"host_band_gap_eV": 7.17, "stable_charges": [2, 1, 0, -1, -2], "transition_levels": [{"charges": "+2/+1", "above_valence_band_eV": 0.64, "below_conduction_band_eV": 6.53}, {"charges": "+1/0", "above_valence_band_eV": 1.1, "below_conduction_band_eV": 6.07}, {"charges": "0/-1", "above_valence_band_eV": 3.46, "below_conduction_band_eV": 3.71}, {"charges": "-1/-2", "above_valence_band_eV": 4.04, "below_conduction_band_eV": 3.13}], "formation_energy_with_fermi_level_at_valence_band_top_eV": {"+2": 1.69, "+1": 2.33, "0": 3.44, "-1": 6.89, "-2": 10.94}, "formation_energy_with_fermi_level_in_mid_gap_eV": 3.31, "growth_for_these_energies": {"favours_the_defect": "most", "chemical_potentials_from_elements_at_0_K_eV": {"O": -1.1}, "in_equilibrium_with": ["O₂ gas at 1000 K and 1 bar"]}, "opposite_growth": {"chemical_potentials_from_elements_at_0_K_eV": {"O": -4.21}, "in_equilibrium_with": ["solid LuBO₃ (structure by analogy)", "solid B₆O from the Materials Project"], "adds_to_formation_energy_eV": 3.11}, "unpaired_electrons": {"+2": 0, "+1": 1, "0": 0, "-1": 1, "-2": 0}}, "ground_state": {"method": "r²SCAN", "program": "our DFT code", "energy_above_hull_meV_per_atom": 0, "magnetic_order": "none"}, "notes_on_the_results": {"notes": ["Aligned by the mean electrostatic potential, HSE06's valence-band top lies 0.87 eV below r²SCAN's, and its conduction-band bottom 0.42 eV above r²SCAN's, whose gap is 5.88 eV with the supercell's settings. Unless it is said below, a deep level stays put while those edges move, so its depth changes by that edge's shift.", "At a charge of −2, it has 2 Lu at 1.99 Å and 4 O at 2.36 to 2.42 Å. At a charge of −1, with one unpaired electron and 73% of the atoms' spin on one O, it has 6 O at 2.14 to 2.60 Å, 2 Lu at 2.16 Å and 2 B at 2.55 Å. At a charge of 0, it has 1 O at 1.45 Å. At a charge of +1, with one unpaired electron and 72% of the atoms' spin on two O, it has 1 O at 1.36 Å. At a charge of +2, it has 2 O at 1.44 Å.", "From its element at 0 K, whatever else that would form, it costs 1.10 eV less.", "At a charge of 0 the defect can capture an electron from the conduction-band bottom, which frees 3.71 eV. Its luminescence isn't settled, since with the atoms held the charge of −1 didn't stay on the defect, so these numbers are only for information. The atoms then rearrange, by 22.8 amu^½ Å in mass-weighted distance, and give 3.78 eV to phonons, which is more than that, so it gives off no light. Of that relaxation, 0.19 eV is the correction for the cell's size, mostly for the ions' polarisation beyond it. The motion and its forces are only those within the cell. An atom moves by 1.5 Å or more, so that distance is too long if a like site lies nearer. By the forces that set off that motion, the phonons' mean energy is 6 meV, and so the Huang–Rhys factor is 628. The two states' parabolas cross 0.00 eV up, which is the classical barrier to capture without light. Any error in HSE06's gap passes into these energies.", "O₂ is taken as no richer than at 1000 K and 1 bar, and all else is at 0 K. With the Fermi level less than 1.70 eV below the conduction-band bottom its energy is below zero, so it would form until it had pushed the Fermi level back.", "The level (+2/+1) lies inside r²SCAN's own valence band, and would leave the gap if it moved with that edge to HSE06's. By this method, the last hole at a charge of +2 and +1 is bound hardly more deeply, if at all, than one that traps itself in the perfect crystal, which gains 0.96 eV with its self-interaction avoided. So it may belong or pass to the host, and those charges may not be stable. Each charge's spin was chosen at a k-point that splits degenerate levels, and in PBEsol unless another came close there, so a higher one may be the true one. Only its likeliest places were calculated, so a lower one may have been missed. Only the nearest neighbours are listed, so longer bonds may be left out. HSE06 often makes so wide a gap too narrow, by a few tenths of an eV or, in the widest, by over 2 eV, so levels may lie further from one edge or both than is given, and one just inside the true gap may be missed. The edges' error also passes into the formation energies of charged states, and of those with a shallow or localised carrier."], "on_the_method": {"known_error": "This sort of defect wasn't checked systematically, but donors' levels deeper than 0.1 eV were 0.4 eV from measured ones on average, and anion vacancies' 0.6 eV; formation energies were 0.5 eV off for Schottky and Frenkel pairs, nearly all in halides, and a like calculation of neutral oxygen vacancies was 0.8 eV off."}}, "run_times": {"this_property": ["Our DFT code, r²SCAN single point (80 atoms, 12 k-points): 9 s on 16 vCPUs (AMD EPYC).", "Our DFT code, HSE06 single point with band energies (80 atoms, 8 k-points, bands at 2 k-points): 5.3 min on 32 vCPUs (Intel Xeon).", "Our DFT code, r²SCAN single point with band energies (80 atoms, 32 k-points, bands at 4 k-points): 22 s on 16 vCPUs (AMD EPYC).", "Our DFT code, r²SCAN DFPT Γ-point phonons, permittivity and Born charges with their ground state (80 atoms, 12 k-points, further k-points of its own for the field's response): 4.2 min on 16 vCPUs (AMD EPYC).", "pydefect, finite-size charge corrections, 17 runs: 2 to 4 s each on 4 vCPUs, summing to 53 s.", "Its runs, timed or not, include those on the perfect crystal, and any on an element, but not those behind its hull of competing phases."]}}